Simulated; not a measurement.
{"title": "Mg dissolved in NbSi₂", "series": ["Guests in NbSi₂, between the sites", "Guests in NbSi₂, on the Nb site", "Guests in NbSi₂, on the Si site", "Mg in silicides, between the sites", "Mg in silicides, on a metal's site", "Mg in silicides, on a non-metal's site"], "method": "Plane-wave PAW DFT in our DFT code, in a neutral periodic cell of the ideal crystal, of fixed size, at 0 K, with no zero-point energy or spin–orbit coupling. The learned potential PET-OMat-S 1.0 proposed starting structures, and gives none of the values. r²SCAN relaxed them with quicker settings: a 2×2×2 k-mesh, a smearing of 0.2 eV, coarser grids, larger cores for a host's late metals, and plane waves that fade out around 390 eV. r²SCAN's energies are single points at those structures, on a 5×5×5 mesh (interpolated from a coarser one) with that cutoff at 390 eV and a search for lower electronic and magnetic states, and are extrapolated from a smearing of 0.1 eV to none. PBEsol, RPBE and optB86b-vdW gave single points on the coarse mesh, with spin only where r²SCAN has moments and with those structures stretched to each one's own lattice, and take r²SCAN's correction for the mesh.", "definitions": "A solution energy is that of putting one guest atom in the crystal, and is positive where that costs energy. The guest comes from hexagonal close-packed Mg. A removed host atom goes to a reservoir at either of two limits. Each is where the host meets that pure element (body-centred cubic Nb; diamond-cubic Si) or, if that comes first, where the other element's vacancies cost nothing. Each method has its own limits, which are named as in r²SCAN. These are outer bounds, which ignore antisites, the host's other compounds and any that the guest would form. A relaxation volume is by how much the defect would swell the crystal at a fixed shape (which the bulk modulus also assumes), from the cell's pressure. The strain energy is roughly what that swelling would take off the solution energy, and hasn't been taken off. A route's highest saddle includes the making of any vacancy, and so is its activation energy in equilibrium, along its easiest direction. Routes and sites that aren't listed aren't compared, and may be lower.", "known_errors": "These solution energies haven't been checked against measurements. Interstitials' barriers in compounds haven't been checked against measurements. In compounds, activation energies were on average 51% off the measured ones, and 9 of 10 were too high. That misses our mark for the values. In tests, a final mesh 1.6 times as dense moved 9 solution energies by 0.03 eV on average (0.9% of their size, and 0.06 eV at most). Cells of twice the size moved 15 solution energies by 0.05 eV on average (1.4% of their size, and 0.19 eV at most). VASP in our DFT code's place moved 9 solution energies by 0.01 eV on average (0.3% of their size, and 0.03 eV at most).", "host": {"name": "NbSi₂", "structure": "CrSi₂ type", "space_group": "P6_222 (180)", "r²SCAN lattice constants, Å": [4.795, 4.795, 6.582], "r²SCAN bulk modulus, GPa": 185, "supercell": "162 sites, at least 13.16 Å from their images", "formation energy, eV per atom": {"r²SCAN": -0.54, "PBEsol": -0.66, "RPBE": -0.53, "optB86b-vdW": -0.53}, "r²SCAN mean Bader charges, e": {"Nb": 0.9, "Si": -0.45}, "r²SCAN chemical potentials, in eV from the pure elements'": {"Nb-rich": {"Nb": 0.0, "Si": -0.8}, "Si-rich": {"Nb": -1.61, "Si": 0.0}}}, "sites": {"on the Nb site": {"solution energy, eV": {"against pure Nb": {"r²SCAN": 3.01, "PBEsol": 2.86, "RPBE": 2.78, "optB86b-vdW": 2.72}, "Nb-rich": {"r²SCAN": 3.01, "PBEsol": 2.86, "RPBE": 2.78, "optB86b-vdW": 2.72}, "Si-rich": {"r²SCAN": 1.4, "PBEsol": 0.88, "RPBE": 1.2, "optB86b-vdW": 1.12}}, "agreement": "r²SCAN, PBEsol, RPBE and optB86b-vdW put its value against pure Nb from 2.72 to 3.01 eV, a spread of 10% of r²SCAN's value.", "in r²SCAN": {"guest's nearest atoms' distances, Å": {"Si": [2.64, 2.64, 2.64, 2.64, 2.76, 2.76, 2.76, 2.76, 2.9, 2.9], "Nb": [3.25, 3.25, 3.25, 3.25]}, "guest's Bader charge, e": 1.64, "guest's Bader volume, Å³": 5.0, "guest's moment, μB": 0.0, "relaxation volume, Å³": 2.9, "those distances in the perfect crystal, Å": {"Si": [2.61, 2.61, 2.61, 2.61, 2.74, 2.74, 2.74, 2.74, 2.84, 2.84], "Nb": [3.25, 3.25, 3.25, 3.25]}, "guest's distance from the site, Å": 0.0, "largest move of a host atom, Å": 0.07, "strain energy of the fixed cell, eV": 0.0, "atoms around the guest (x y z from it, Å)": "Si 1.21 0.67 2.24; Si -1.21 -0.67 2.24; Si 1.21 -0.67 -2.24; Si -1.21 0.67 -2.24; Si 2.42 -1.32 0.02; Si -2.42 1.32 0.02; Si -2.42 -1.32 -0.02; Si 2.42 1.32 -0.02; Si 0.00 -2.90 0.00; Si 0.00 2.90 0.00; Nb -1.19 -2.07 -2.20; Nb 1.19 2.07 -2.20; Nb -1.19 2.07 2.20; Nb 1.19 -2.07 2.20"}}, "on the Si site": {"solution energy, eV": {"against pure Si": {"r²SCAN": 1.37, "PBEsol": 1.64, "RPBE": 1.38, "optB86b-vdW": 1.33}, "Nb-rich": {"r²SCAN": 0.57, "PBEsol": 0.65, "RPBE": 0.59, "optB86b-vdW": 0.53}, "Si-rich": {"r²SCAN": 1.37, "PBEsol": 1.64, "RPBE": 1.38, "optB86b-vdW": 1.33}}, "agreement": "r²SCAN, PBEsol, RPBE and optB86b-vdW put its value against pure Si from 1.33 to 1.64 eV, a spread of 23% of r²SCAN's value.", "in r²SCAN": {"guest's nearest atoms' distances, Å": {"Si": [2.61, 2.61, 2.71, 2.77, 2.77, 3.14, 3.14, 3.25, 3.25], "Nb": [2.71, 2.71, 2.82, 2.83, 2.89]}, "guest's Bader charge, e": 1.55, "guest's Bader volume, Å³": 5.0, "guest's moment, μB": 0.0, "relaxation volume, Å³": 6.3, "those distances in the perfect crystal, Å": {"Si": [2.56, 2.56, 2.63, 2.84, 2.84, 3.16, 3.16], "Nb": [2.61, 2.61, 2.74, 2.74, 2.84]}, "guest's distance from the site, Å": 0.04, "largest move of a host atom, Å": 0.11, "strain energy of the fixed cell, eV": 0.01, "atoms around the guest (x y z from it, Å)": "Si -1.20 0.65 2.22; Si -0.04 -1.36 -2.22; Nb 0.01 1.44 -2.30; Nb 1.26 -0.71 2.30; Si -2.35 -1.36 0.00; Si 0.08 2.77 -0.02; Si 2.44 -1.31 0.02; Nb -2.44 1.43 0.01; Nb 0.01 -2.83 -0.01; Nb 2.50 1.44 0.00; Si -1.16 -1.96 2.16; Si -2.28 -0.02 -2.16; Si 2.42 -0.01 -2.17; Si 1.20 2.10 2.17"}}, "added, as an interstitial": {"solution energy, eV": {"r²SCAN": 4.41, "PBEsol": 4.64, "RPBE": 4.42, "optB86b-vdW": 4.33}, "agreement": "r²SCAN, PBEsol, RPBE and optB86b-vdW put it from 4.33 to 4.64 eV, a spread of 7% of r²SCAN's value.", "in r²SCAN": {"form": "The guest is on a site of Si, 0.49 Å from its centre. An atom of Si (2.3 Å from the guest) lies off the sites, 2.21 Å from an atom of Si.", "guest's nearest atoms' distances, Å": {"Si": [2.32, 2.56, 2.61, 2.71, 2.85], "Nb": [2.55, 2.61, 2.8, 2.94]}, "guest's moment, μB": 0.0, "relaxation volume, Å³": 22.8, "atoms around the guest (x y z from it, Å)": "Si 1.61 -0.92 -1.40; Nb 0.38 1.38 2.11; Si 0.43 -1.51 2.02; Si -2.16 -1.44 -0.28; Nb -2.20 1.38 -0.24; Si 0.27 2.69 -0.20; Nb -0.86 -0.85 -2.52; Si -2.08 -0.10 1.95; Nb 0.35 -2.90 -0.24; Nb 2.79 1.28 -0.23; Si -0.84 2.00 -2.41; Si 2.63 -0.07 2.02; Si 1.76 0.90 -2.67; Si 3.19 -1.38 0.08", "strain energy of the fixed cell, eV": 0.13}}}, "compared": {"Nb-rich": {"lowest of these sites": {"r²SCAN": "Si site", "PBEsol": "Si site", "RPBE": "Si site", "optB86b-vdW": "Si site"}, "each route's highest saddle over the guest on its lowest site, eV": {"as an interstitial": {"r²SCAN": 4.85, "PBEsol": 4.92, "RPBE": 4.75, "optB86b-vdW": 4.76}, "by Si vacancies": {"r²SCAN": 2.45, "PBEsol": 2.57, "RPBE": 2.24, "optB86b-vdW": 2.37}}, "lowest of these routes": {"r²SCAN": "by Si vacancies", "PBEsol": "by Si vacancies", "RPBE": "by Si vacancies", "optB86b-vdW": "by Si vacancies"}}, "Si-rich": {"lowest of these sites": {"r²SCAN": "Si site", "PBEsol": "Nb site", "RPBE": "Nb site", "optB86b-vdW": "Nb site"}, "each route's highest saddle over the guest on its lowest site, eV": {"as an interstitial": {"r²SCAN": 4.05, "PBEsol": 4.69, "RPBE": 4.14, "optB86b-vdW": 4.18}, "by Si vacancies": {"r²SCAN": 3.25, "PBEsol": 4.32, "RPBE": 3.21, "optB86b-vdW": 3.38}}, "lowest of these routes": {"r²SCAN": "by Si vacancies", "PBEsol": "by Si vacancies", "RPBE": "by Si vacancies", "optB86b-vdW": "by Si vacancies"}}}, "run_times": ["r²SCAN relaxation of the perfect supercell, in our DFT code (162 atoms): 75 s on 16 vCPUs (AMD EPYC).", "r²SCAN single points at the full cutoff, on the fine mesh with a search for lower electronic states, and on the coarse mesh, in our DFT code, 6 runs (162 to 163 atoms): 33 to 42 s each on one H100.", "single points in PBEsol, RPBE, optB86b-vdW, in our DFT code, 4 runs (162 to 163 atoms): 11 to 23 s each on one H100.", "relaxations of a reference crystal or molecule in each functional, in our DFT code, 8 runs (1 to 9 atoms): 5 to 38 s each on 8 vCPUs (AMD EPYC).", "a search for single sites' forms with the learned potential PET-OMat-S 1.0, which only proposes structures, 2 runs (162 atoms): 81 to 88 s each on 4 vCPUs (AMD EPYC).", "r²SCAN relaxations of one site, in our DFT code, 2 runs (162 atoms): 146 to 173 s each on 8 vCPUs (Intel Xeon 6975P-C).", "a search for forms and paths with the learned potential PET-OMat-S 1.0, which only proposes structures (163 atoms): 1,336 s on 8 vCPUs (AMD EPYC).", "a stretch of the search for the lowest path, which is many r²SCAN relaxations and elastic bands, in our DFT code (163 atoms): 206 s on one H100."]}